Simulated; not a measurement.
{"formula": "WPt12Sn3", "space_group": "P4/mmm", "property": "electric field gradients and quadrupole couplings", "method": {"name": "r²SCAN", "program": "dft", "known_error": "These runs use the DFT code's usual PAW data, as the ground state did."}, "notes": ["The gradients are for atoms at rest. Vzz is the tensor's principal value of largest size. A site's number counts its element's sites in the structure's order.", "Spin–orbit coupling is left out, which can move the gradients at and beside W, Pt and Sn. In our tests it moved some heavy elements' by next to nothing, and Bi's in Bi₂Se₃ by over half.", "The gradients are those of the magnetic state, whose order, uneven filling of the orbitals or slight distortion can give a site a gradient or an asymmetry that the structure's symmetry forbids. Where it makes a site's atoms differ, the largest is given.", "The remaining notes are on the crystal's structure and ground state.", "r²SCAN can give a metal moments that are too large, or that the real one lacks, and can choose the wrong order."], "caution": "Some of these results are doubtful; see the notes after them.", "values": {"sites": {"W": {"Vzz_1e21_V_per_m2": -4.06, "asymmetry": 0.0}, "Pt1": {"Vzz_1e21_V_per_m2": -5.49, "asymmetry": 0.0, "Vzz_axis": "along c"}, "Pt2": {"Vzz_1e21_V_per_m2": -16.9, "asymmetry": 0.0, "Vzz_axis": "along c"}, "Pt3": {"Vzz_1e21_V_per_m2": -16.2, "asymmetry": 0.0, "Vzz_axis": "along c"}, "Pt4": {"Vzz_1e21_V_per_m2": -13.8, "asymmetry": 0.25, "Vzz_axis": "at right angles to c"}, "Pt5": {"Vzz_1e21_V_per_m2": -17.0, "asymmetry": 0.2, "Vzz_axis": "at right angles to c"}, "Sn1": {"Vzz_1e21_V_per_m2": null}, "Sn2": {"Vzz_1e21_V_per_m2": 1.66, "asymmetry": 0.0}}}, "structure": {"cell": {"a": 3.996, "c": 16.133}, "sites": [["W", "1a", 0, 0, 0], ["Pt", "1c", 0.5, 0.5, 0], ["Pt", "1d", 0.5, 0.5, 0.5], ["Pt", "2h", 0.5, 0.5, 0.2449], ["Pt", "4i", 0, 0.5, 0.1173], ["Pt", "4i", 0, 0.5, 0.3735], ["Sn", "1b", 0, 0, 0.5], ["Sn", "2g", 0, 0, 0.251]], "relaxed_in": "r²SCAN", "starting_structure": "a calculated one from the Alexandria database"}, "ground_state": {"method": "r²SCAN", "program": "dft", "energy_above_hull_meV_per_atom": 50, "magnetic_order": "ferromagnetic", "kind_of_order_is_decided_in_this_method": false}, "notes_on_the_results": {"notes": ["In 10²¹ V/m², Vzz comes out as +0.51 (asymmetry 0.00) at Sn1. That isn't given as a value, since it changes much with the k-points.", "By Löwdin's projections in the DFT code, Pt2's d orbitals hold 9.09 electrons, and dxy + dx²−y² − (dxz + dyz)/2 − dz² is −0.01, with z along the axis of Vzz; Pt3's d orbitals hold 9.09 electrons, and dxy + dx²−y² − (dxz + dyz)/2 − dz² is −0.01, with z along the axis of Vzz; Pt5's d orbitals hold 9.09 electrons, and dxy + dx²−y² − (dxz + dyz)/2 − dz² is −0.01, with z along the axis of Vzz. These counts move charge from anions to cations, so they compare only between sites with like neighbours, and to about 0.03 electron. A positive imbalance makes Vzz more positive, but uneven p orbitals, which aren't counted, often outweigh it.", "The gradient at Pt1, Pt2, Pt3, Pt4 and Pt5 is what is left of large parts that cancel.", "At W and Sn2, a coarser mesh of k-points may change the gradient by up to a quarter, or by 0.04 × 10²¹ V/m² where it is small.", "We haven't compared a gradient at W, Pt1, Pt2, Pt3, Pt4 and Pt5 with measurement, so the known error doesn't cover it.", "The remaining notes are on the crystal's structure and ground state.", "The magnetic order is undecided, since the lowest states are too close to rank with confidence.", "The ground state leaves out spin–orbit coupling, which is strong on W, and can change or remove the moments, and with them the order and any gap.", "A further run with spin–orbit coupling ended with markedly other moments than the ground state's, which may or may not be the coupling's doing."]}, "run_times": {"this_property": ["r²SCAN single point with electric field gradients (16 atoms, 726 k-points, spin-polarised): 67 s on 16 vCPUs (Intel Xeon).", "r²SCAN single point with electric field gradients on a coarser k-mesh as a check (16 atoms, 324 k-points, spin-polarised): 2.6 min on 4 vCPUs (Intel Xeon).", "r²SCAN single point (16 atoms, 1,152 k-points, spin-polarised): 4.0 min on 16 vCPUs (Intel Xeon).", "Together these used 93 vCPU-minutes."]}}